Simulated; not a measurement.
{"formula": "ZnTe", "space_group": "F-43m", "property": "the elastic constants, and the bulk, shear and Young's moduli", "method": {"name": "small strains, starting from the crystal as relaxed in LDA", "program": "our DFT code", "run_in": "LDA", "as_run": ["Our DFT code strained the relaxed crystal, in LDA."], "in_general": "The cell is strained slightly along each independent direction, its atoms are relaxed, and the elastic constants are read from the stresses, in the ground state's own method and magnetic order. The moduli are Hill's means for a dense polycrystal at 0 K. They say how a perfect crystal gives at first, and nothing of when it yields or breaks. Our DFT code, VASP or ABINIT gives the forces and stresses, and our own scripts fit the constants to them. Outside our DFT code they also relax the atoms, and they correct VASP's stress for its cutoff."}, "notes": ["Our DFT code strained the relaxed crystal, in LDA."], "structure": {"cell": {"a": 5.996}, "sites": [["Zn", "4a", 0, 0, 0], ["Te", "4c", 0.25, 0.25, 0.25]], "relaxed_in": "LDA", "starting_structure": "a measured one from the Crystallography Open Database"}, "values": {"bulk_modulus_in_GPa": 55, "shear_modulus_in_GPa": 26, "Young's_modulus_in_GPa": 68}, "notes_on_the_results": {"notes": ["Elastic constants in GPa (atoms relaxed under strains of about 1%): C₁₁ = 78.0, C₁₂ = 44.0, C₄₄ = 35.1.", "A polycrystal, by Hill's mean: bulk modulus 55.4 GPa, shear modulus 26.2 GPa, Young's modulus 68.0 GPa, Poisson's ratio 0.30."]}, "run_times": {"this_calculation": ["Our DFT code, LDA relaxation in a fixed cell for the elastic constants, 2 runs (2 atoms, 7×7×7 k-mesh, 3 steps): 4 s each on 4 vCPUs (Intel Xeon)."]}}